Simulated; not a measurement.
{"formula": "NaSCN", "space_group": "Pnma", "property": "lattice thermal conductivity", "of": {"temperature_K": 300}, "method": {"name": "the phonons' Boltzmann equation with three-phonon, four-phonon and isotope scattering, and wave-like tunnelling between branches, on forces from r²SCAN", "program": "The DFT code, phono3py 4.13 and FourPhonon 1.3, with our own scripts for the force constants", "known_error": "In our tests near 300 K, some in PBEsol, crystals that were too anharmonic for this method or had imaginary modes came out at 0.3 to 4 times the measured value."}, "notes": ["Wavevectors q are in the reciprocal axes of the conventional cell.", "The remaining notes are on the crystal's structure and ground state.", "The gap in r²SCAN is typically 20 to 30% too narrow, by our tests."], "caution": "Some of these results are doubtful; see the notes after them.", "values": {"conductivity_W_per_m_K": null}, "structure": {"cell": {"a": 13.343, "b": 4.019, "c": 5.614}, "sites": [["Na", "4c", 0.1047, 0.25, 0.0597], ["C", "4c", 0.3844, 0.25, 0.1244], ["N", "4c", 0.4338, 0.25, 0.2985], ["S", "4c", 0.3145, 0.25, 0.8867]], "relaxed_in": "r²SCAN", "starting_structure": "a measured one from the Crystallography Open Database"}, "ground_state": {"method": "r²SCAN", "program": "dft", "energy_above_hull_meV_per_atom": 60, "magnetic_order": "none"}, "notes_on_the_results": {"notes": ["The conductivity isn't settled, since the calculation gives its phonons a mean width of 12.9% of their frequencies, which is too wide for the method, whose limit is 8%. That width may be the method's error, since the crystal has stiff bonds, with phonons up to 2135 cm⁻¹, and where such bonds swing, as in a molecular ion, this method can overstate four-phonon scattering. Without four-phonon scattering, whose calculated rates are unsure once they are so high, the mean width would be 2.4%. The fitted force constants give no imaginary phonon.", "The solution itself came to 0.90 W/(m K), as a mean over directions. That and the figures below may be far off, and count as no values. In our tests, crystals that were too anharmonic mostly came out at 0.4 to 0.9 times their measured conductivities, but CuI at 4 times. The force constants were fitted to the forces in 86 randomly displaced supercells, with Born charges found by perturbation theory with r²SCAN.", "By direction, the solution came to 0.87 W/(m K) along a, 0.94 along b and 0.89 along c.", "The heat capacity is 1.70 MJ/(m³ K). In displacements as large as classical thermal motion's, the cubic forces are 20% of the harmonic ones. The strongest bonds set that figure, which says little of a loosely held atom. Over all the modes, most of which carry little heat, the phonons' widths are on average 12.9% of their frequencies, and would be 2.4% without four-phonon scattering. Four-phonon collisions make 53% of the scattering of those that carry the heat.", "Half of the heat is carried by phonons below 47 cm⁻¹, and nine tenths below 122, in a spectrum that reaches 2135 and whose widest gap runs from 804 to 2086. Half is carried by free paths of over 3.6 nm, in modes that hold 1.7% of the heat capacity. Half is carried by phonons that are faster than 2.0 km/s, and half by those that live longer than 1.8 ps. These medians follow whichever modes still carry the heat, so more scattering can raise them.", "By frequency, in steps of 20 cm⁻¹ from zero, the shares of the heat are 15, 31, 15, 15, 9, 5, 4 and 2%, with 4% above 160. By branch, counted from the lowest at each wavevector, the first 6 carry 18, 24, 17, 9, 4 and 2%, and the other 42 together 26%.", "These are the 8 modes with the largest shares of the heat on this mesh of 585 wavevectors, each with its number of equivalent wavevectors, its frequency, speed and lifetime, and their joint share: branch 2 at q = (1/5, 0, 0), ×2, 13 cm⁻¹, 2.5 km/s, 52 ps, 4.0%; branch 3 at q = (1/5, 1/13, 0), ×4, 32 cm⁻¹, 3.6 km/s, 11 ps, 3.9%; branch 1 at q = (1/5, 0, 0), ×2, 10 cm⁻¹, 2.0 km/s, 64 ps, 3.2%; branch 3 at q = (0, 1/13, 0), ×2, 25 cm⁻¹, 3.9 km/s, 12 ps, 3.1%; branch 2 at q = (0, 1/13, 0), ×2, 13 cm⁻¹, 2.1 km/s, 28 ps, 2.1%; branch 2 at q = (1/5, 1/13, 1/9), ×8, 24 cm⁻¹, 2.3 km/s, 6.4 ps, 1.7%; branch 4 at q = (1/5, 0, 1/9), ×4, 35 cm⁻¹, 3.6 km/s, 4.5 ps, 1.7%; branch 2 at q = (1/5, 1/13, 0), ×4, 18 cm⁻¹, 2.2 km/s, 12 ps, 1.6%. The modes nearest Γ also stand for the longer waves that the mesh misses, so their shares, and those of the lowest frequencies, depend on the mesh. The four-phonon rates are sampled at random, so the lifetime and share of a mode that is scattered mostly that way can be far off.", "It would be 115% higher without four-phonon scattering, the same with one isotope of each element, and the same by relaxation times, which treat every collision as resisting the flow. The rise without four-phonon scattering is more than those collisions' share suggests, partly since it rests on modes with little other scattering, which are sampled coarsely. Tunnelling between modes gives 40% of it, or 0.36 W/(m K), which is left out of the shares of the heat above. Our own correction for the longest sound waves, which phono3py's mesh samples poorly, gives 7% of the conductivity. In grains of 100 nm, whose walls scatter every phonon, it is 0.83 W/(m K), or 92% as much. That includes 0.36 W/(m K) of tunnelling, which was calculated again with the walls' scattering added to the modes' widths. Of the heat in those grains, tunnelling aside, half is carried below 53 cm⁻¹ and nine tenths below 128, and the lowest three branches carry 54%. With tunnelling, the conductivity within such a grain is 0.77 W/(m K) along a, 0.87 along b and 0.87 along c. Tunnelling isn't calculated again for the mean values without four-phonon scattering and with one isotope of each element, but is held at 0.36 W/(m K).", "By the fitted force constants, the lowest optical mode at Γ is 39 cm⁻¹, moving the atoms mostly along b, with 44% of its kinetic energy on S, 31% on Na, 14% on N and 12% on C; and the lowest mode of the waves that double the cell, at q = (1/2, 0, 0), is 25 cm⁻¹, moving the atoms mostly along b, with 41% of its kinetic energy on S, 29% on Na, 16% on N and 14% on C. Under 40 cm⁻¹ the fit can be off by tens of cm⁻¹, and can hide a weak instability. A mode can be low because its atoms are heavy, so these shares needn't show which atom is held most loosely.", "At 300 K its phonons are strongly damped. Heat then also shifts their frequencies, which is left out, and can change the value by a third or more. The widths and the four-phonon share may be too high, and the conductivity too low, since the crystal has stiff bonds, with phonons up to 2135 cm⁻¹, and where such bonds swing, as in a molecular ion, this method can overstate four-phonon scattering.", "In its harmonic spectrum, by frozen waves, a mode at Γ or on the zone's boundary is too soft, beside the calculation's noise, to be sure of its frequency or that it's real.", "The remaining notes are on the crystal's structure and ground state.", "Learned potentials relaxed some other structures of this formula and put them higher, and DFT didn't calculate them, so one may still be lower."]}, "run_times": {"this_property": ["Drawing of randomly displaced supercells: 1 s on 4 vCPUs (AMD EPYC).", "r²SCAN single point, 60 runs: from 6 s (80 atoms, 2 k-points) to 13 s (80 atoms, 6 k-points) on 16 vCPUs (AMD EPYC), summing to 8.3 min.", "r²SCAN single point, 30 runs: from 12 s (48 atoms, 3 k-points) to 19 s (64 atoms, 3 k-points) on 4 vCPUs (AMD EPYC), summing to 7.5 min.", "r²SCAN DFPT permittivity and Born charges with their ground state (16 atoms, 32 k-points, further k-points of its own for the field's response): 24 s on 4 vCPUs (Intel Xeon 6975P-C).", "phono3py and FourPhonon, phonon Boltzmann transport with three-phonon scattering and randomly sampled four-phonon processes, after a fit of force constants to given forces (16 atoms, 585 three-phonon q-points): 6.1 min on 16 vCPUs (AMD EPYC).", "Together these used 4.4 vCPU-hours."]}}